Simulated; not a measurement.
{"title": "Diffusion of Ta through NbC, by Nb vacancies", "series": ["Guests in NbC, on the Nb site", "Ta in conducting carbides, on a metal's site"], "method": "Plane-wave PAW DFT in our DFT code, in a neutral periodic cell of the ideal crystal, of fixed size, at 0 K, with no zero-point energy or spin–orbit coupling. The learned potential PET-OMat-S 1.0 proposed starting structures, and gives none of the values. r²SCAN relaxed them with quicker settings: a 2×2×2 k-mesh, a smearing of 0.2 eV, coarser grids, larger cores for a host's late metals, and plane waves that fade out around 390 eV. r²SCAN's energies are single points at those structures, on a 5×5×5 mesh (interpolated from a coarser one) with that cutoff at 390 eV and a search for lower electronic and magnetic states, and are extrapolated from a smearing of 0.1 eV to none. PBEsol, RPBE and optB86b-vdW gave single points on the coarse mesh, with spin only where r²SCAN has moments and with those structures stretched to each one's own lattice, and take r²SCAN's correction for the mesh. Tantalum has 13 valence electrons.", "search": "The potential found 18 forms and tried 114 paths between them. r²SCAN then made 17 relaxations, screened the saddles that could matter by single points, and made 3 climbing-image elastic bands, from bent starts. No saddle's vibrations were calculated. The search allows one vacancy, within 5.8 Å of the guest, and at most one host atom on a wrong site, so it leaves out clusters of vacancies. This is diffusion through the perfect lattice, while in a real film grain boundaries are often much faster.", "definitions": "The migration barrier is the highest saddle of the lowest path found on which the guest can travel without end, over the defect's lowest form. The pair has to travel as a whole, so the vacancy must also get round the guest, or leave it and come back. A binding energy is positive where the two attract. The activation energies are the highest saddle over the lone guest on its site, with and without the cost of making the vacancy, and hold at low temperature while few guests are paired. But where a vacancy costs less than the binding energy, most guests on these sites are paired in equilibrium, so the one with equilibrium vacancies counts from the pair, and equals the migration barrier. Clusters aren't allowed for. A guest that prefers another sort of site has to pay that difference too. A removed host atom goes to a reservoir at either of two limits. Each is where the host meets that pure element (body-centred cubic Nb; diamond) or, if that comes first, where the other element's vacancies cost nothing. Each method has its own limits, which are named as in r²SCAN. These are outer bounds, which ignore antisites, the host's other compounds and any that the guest would form. A relaxation volume is by how much the defect would swell a free crystal, and directions are on the conventional cell's three axes.", "known_errors": "Against measurements, the main method's activation energies with equilibrium vacancies, taken at a pure element's chemical potential or midway between the two and not at these records' narrower limits, were 51% off on average (2.25 eV, and at worst 101% too high, for Mo in MoSi₂) for 10 cases in TiC, ZrC, NbC, NiAl, MoSi₂, TiSi₂, CoSi₂ and TiN, and 9 were too high. That misses our mark for the values. The other functionals erred alike. The cell's size and the search's limits explain a part. The rest, which wasn't tested, is probably that real samples are off stoichiometry, and diffuse by clusters of defects or along boundaries. So diffusion in a real film may be many decades faster. The barrier wasn't checked apart from the other terms. In tests, a final mesh 1.6 times as dense moved 9 barriers by 0.01 eV on average (0.4% of their size, and 0.03 eV at most), and 21 vacancies' formation energies by 0.03 eV on average (1.4% of their size, and 0.13 eV at most). Cells of twice the size moved 14 barriers by 0.09 eV on average (3.0% of their size, and 0.39 eV at most), and 12 vacancies' formation energies by 0.07 eV on average (2.3% of their size, and 0.29 eV at most). VASP in our DFT code's place moved 7 barriers by 0.01 eV on average (0.3% of their size, and 0.02 eV at most), and 4 vacancies' formation energies by 0.01 eV on average (0.3% of their size, and 0.02 eV at most). The search can miss a lower path or form. Of 53 routes that a test searched again, twice as hard and with other potentials, 4 ended with a saddle or a resting form over 0.1 eV lower, and 2 with one that much higher, by up to 23% of the barrier. Binding energies are less sure in proportion. The denser mesh moved 7 of them by 0.03 eV on average (9% of their size, and 0.06 eV at most), and the larger cells moved 10 by 0.04 eV (10%, and 0.14 eV at most).", "host": {"name": "NbC", "structure": "rock salt", "space_group": "Fm-3m (225)", "r²SCAN lattice constants, Å": [4.482, 4.482, 4.482], "r²SCAN bulk modulus, GPa": 311, "supercell": "128 sites, at least 12.68 Å from their images", "formation energy, eV per atom": {"r²SCAN": -0.69, "PBEsol": -0.63, "RPBE": -0.61, "optB86b-vdW": -0.65}, "r²SCAN mean Bader charges, e": {"Nb": 1.85, "C": -1.85}, "r²SCAN chemical potentials, in eV from the pure elements'": {"Nb-rich (where C vacancies cost nothing)": {"Nb": -1.32, "C": -0.06}, "C-rich": {"Nb": -1.38, "C": 0.0}}}, "values": {"migration barrier, eV": {"r²SCAN": 5.16, "PBEsol": 5.54, "RPBE": 5.06, "optB86b-vdW": 5.34}, "vacancy's formation energy, eV": {"against pure Nb": {"r²SCAN": 4.43, "PBEsol": 4.94, "RPBE": 4.22, "optB86b-vdW": 4.68}, "Nb-rich (where C vacancies cost nothing)": {"r²SCAN": 3.11, "optB86b-vdW": 3.5}, "C-rich": {"r²SCAN": 3.04, "optB86b-vdW": 3.38}}, "activation energy with equilibrium vacancies, eV": {"Nb-rich (where C vacancies cost nothing)": {"r²SCAN": 8.22, "optB86b-vdW": 8.8}, "C-rich": {"r²SCAN": 8.16, "optB86b-vdW": 8.67}}, "binding energy of the lowest pair, eV": {"r²SCAN": 0.04, "PBEsol": 0.04, "RPBE": 0.04, "optB86b-vdW": 0.04}, "activation energy at a fixed concentration of vacancies, eV": {"r²SCAN": 5.12, "PBEsol": 5.49, "RPBE": 5.02, "optB86b-vdW": 5.3}, "r²SCAN binding energy of a pair 5.49 Å apart, partly with the quicker settings, eV": 0.01, "the path's highest hop that moves the guest": {"in which": "the guest moves 3.03 Å", "its top over the lowest pair, eV": {"r²SCAN": 5.16, "PBEsol": 5.54, "RPBE": 5.06, "optB86b-vdW": 5.34}}, "directions": "That barrier is for travel in all three dimensions.", "agreement": "r²SCAN, PBEsol, RPBE and optB86b-vdW put the migration barrier from 5.06 to 5.54 eV, a spread of 9% of r²SCAN's value."}, "rates": {"about": "Each is log₁₀ of a rate in s⁻¹, as ν exp(−E/kT) with that functional's energy. ν is 3.8 THz, the frequency in a sine-shaped well of the limiting hop's r²SCAN height, length and mass. That leaves out the entropy and the number of equivalent hops, which can add two or more decades, and an error of 0.1 eV is 0.75 decades at 400 °C.", "one pair's passages over the highest saddle": {"100 °C": {"r²SCAN": -57.1, "PBEsol": -62.2, "RPBE": -55.8, "optB86b-vdW": -59.6}, "400 °C": {"r²SCAN": -26.1, "PBEsol": -28.9, "RPBE": -25.3, "optB86b-vdW": -27.4}, "800 °C": {"r²SCAN": -11.7, "PBEsol": -13.4, "RPBE": -11.2, "optB86b-vdW": -12.5}}}, "the lowest form, in r²SCAN": {"form": "The guest is on a site of Nb, 0.07 Å from its centre. Empty site: Nb (3.1 Å from the guest).", "guest's nearest atoms' distances, Å": {"C": [2.18, 2.18, 2.21, 2.23, 2.28, 2.28]}, "guest's Bader charge, e": 2.06, "guest's Bader volume, Å³": 10.8, "guest's moment, μB": 0.0, "relaxation volume, Å³": -3.4, "atoms around the guest (x y z from it, Å)": "C 0.01 -0.09 2.18; C 0.01 2.18 -0.10; C -2.21 -0.04 -0.04; C 2.23 -0.05 -0.05; C 0.01 -0.05 -2.27; C 0.01 -2.27 -0.05; Nb -2.18 0.00 2.18; Nb -2.18 2.18 0.00; Nb 2.20 0.01 2.19; Nb 2.20 2.19 0.01; Nb -2.24 -2.28 -0.05; Nb -2.24 -0.05 -2.28; Nb 2.26 -2.29 -0.06; Nb 0.01 2.21 -2.34; Nb 2.26 -0.06 -2.29; Nb 0.01 -2.34 2.21; Nb 0.02 -2.30 -2.30"}, "the highest saddle, in r²SCAN": {"on a hop in which": "the guest moves 3.03 Å", "guest's nearest atoms' distances, Å": {"C": [1.98, 1.98, 2.2, 2.21]}, "guest's Bader charge, e": 1.92, "guest's Bader volume, Å³": 12.4, "guest's moment, μB": 0.0, "relaxation volume, Å³": 5.1, "atoms around the guest (x y z from it, Å)": "C -0.46 1.38 -1.34; C -0.46 -1.34 1.38; C 1.69 -1.00 -1.00; C 1.67 1.03 1.03; Nb 1.96 1.31 -1.26; Nb 1.96 -1.26 1.31; C -2.63 -1.08 -1.08; C -2.64 1.12 1.12; Nb -2.68 -1.08 1.12; Nb -2.68 1.12 -1.08"}, "path": {"about": "Energies here are r²SCAN's with the quicker settings, over form A, which is the lowest with the final ones. These hops can be repeated without end, and each round advances the guest by 1.58 Å along [1 0 -1] on average.", "forms": {"A": {"energy, eV": 0.0, "form": "The guest is on a site of Nb, 0.07 Å from its centre. Empty site: Nb (3.1 Å from the guest)."}, "B": {"energy, eV": 0.02, "form": "The guest is on a site of Nb, 0.04 Å from its centre. Empty site: Nb (4.5 Å from the guest)."}}, "hops": [{"from": "A", "to": "B", "in which": "an atom of Nb moves 3.01 Å", "top, eV": 4.8}, {"from": "B", "to": "A", "in which": "an atom of Nb moves 3.01 Å", "top, eV": 4.8}, {"from": "A", "to": "A", "in which": "the guest moves 3.03 Å", "top, eV": 4.98}]}, "notes_on_the_results": {"doubts": ["In PBEsol and RPBE, unlike r²SCAN, this ideal crystal would gain by forming vacancies or its elements at any chemical potentials, so they have no values at the limits. In PBEsol that may come only from a slight distortion of the perfect supercell."]}, "run_times": ["r²SCAN relaxation of the perfect supercell, in our DFT code (128 atoms): 99 s on 16 vCPUs (AMD EPYC).", "r²SCAN single points at the full cutoff, on the fine mesh with a search for lower electronic states, and on the coarse mesh, in our DFT code, 2 runs (127 to 128 atoms): 658 to 736 s each on 16 vCPUs (AMD EPYC).", "single points in PBEsol, RPBE, optB86b-vdW, in our DFT code, 2 runs (127 to 128 atoms): 96 s each on 8 vCPUs (AMD EPYC).", "relaxations of a reference crystal or molecule in each functional, in our DFT code, 8 runs (1 to 8 atoms): 4 to 11 s each on 8 vCPUs (AMD EPYC).", "a search for forms and paths with the learned potential PET-OMat-S 1.0, which only proposes structures (127 atoms): 1,624 s on 8 vCPUs (Intel Xeon).", "a stretch of the search for the lowest path, which is many r²SCAN relaxations and elastic bands, in our DFT code (127 atoms): 169 s on one H100.", "r²SCAN single points at the full cutoff, on the fine mesh with a search for lower electronic states, and on the coarse mesh, in our DFT code, 5 runs (127 to 128 atoms): 27 to 36 s each on one H100.", "single points in PBEsol, RPBE, optB86b-vdW, in our DFT code, 2 runs (127 to 128 atoms): 12 to 23 s each on one H100.", "a search for single sites' forms with the learned potential PET-OMat-S 1.0, which only proposes structures, 2 runs (127 to 128 atoms): 59 to 439 s each on 4 vCPUs (AMD EPYC).", "r²SCAN relaxations of one site, in our DFT code, 2 runs (127 to 128 atoms): 220 to 807 s each on 8 vCPUs (AMD EPYC)."]}